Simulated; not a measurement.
{"formula": "CdSnAs2", "space_group": "I-42d", "property": "point defect", "of": {"defect": "interstitial Sn"}, "method": {"name": "HSE06 supercell at one k-point, with the atoms relaxed from where r²SCAN+rVV10 left them after a search in PBEsol, and corrected for its size, with r²SCAN+rVV10's changes of energy in a larger supercell of 96 atoms", "program": "VASP 6.6.1, with our DFT code for the band gap and the permittivities, and pydefect 0.10.1 for the correction", "known_error": "This sort of defect wasn't checked systematically, but donors' levels deeper than 0.1 eV were 0.3 eV from measured ones on average, and anion vacancies' 0.5 eV; those tests had no larger supercell, no relaxation in the hybrid and no host whose gap r²SCAN closes."}, "notes": ["A shallow level's depth isn't the hybrid's own, since the model takes its mass and permittivity from the study in r²SCAN.", "The values leave out spin–orbit coupling."], "caution": "Some of these results are doubtful; see the notes after them.", "values": {"host_band_gap_eV": 0.28, "stable_charges": [2, 1, 0], "further_charges_may_be_stable": true, "transition_levels": [{"charges": "+2/+1", "above_valence_band_eV": 0.27, "below_conduction_band_eV": 0.01, "kind": "shallow donor"}, {"charges": "+1/0", "above_valence_band_eV": 0.28, "below_conduction_band_eV": 0.0, "kind": "shallow donor"}]}, "structure": {"cell": {"a": 6.116, "c": 11.964}, "sites": [["Cd", "4a", 0, 0, 0], ["Sn", "4b", 0, 0, 0.5], ["As", "8d", 0.2541, 0.25, 0.125]], "relaxed_in": "r²SCAN+rVV10", "starting_structure": "a calculated one from the Materials Project"}, "ground_state": {"method": "r²SCAN+rVV10", "program": "our DFT code", "energy_above_hull_meV_per_atom": 0, "magnetic_order": "none"}, "notes_on_the_results": {"notes": ["Charges from +4 to 0 were calculated, in a supercell of 48 atoms whose images lie 11.4 Å apart. There, at one mean-value k-point, away from Γ, VASP relaxed 25 defect structures with PBEsol, and then, with r²SCAN+rVV10, the best at each charge that the defect held. A relaxation stops, often at its first step in the second functional, once it is predicted to gain under 4 meV more in the first or 8 meV in the second, and that gain is counted. One that runs out of steps may have up to 50 meV left. The size correction (after Kumagai and Oba) uses a static permittivity of 15.5 to 17.0 by axis, from our DFT code's perturbation theory with r²SCAN. That functional gives this crystal next to no gap, so the permittivity is a rough one, from a coarse k-mesh that avoids the points of high symmetry.", "VASP then relaxed the perfect cell and five of the defect's structures in HSE06, on the same lattice but without dispersion forces. The perfect cell's atoms moved by up to 0.01 Å, which gained 0.01 eV, and the defect's structures were given the same moves beforehand. The valence-band top is the perfect cell's highest level, moved by r²SCAN's step from its k-point to the true top. The gap of 0.28 eV is HSE06's by our DFT code on r²SCAN's structure, plus the 0.01 eV by which relaxing widened it at the cell's k-point.", "With r²SCAN+rVV10, VASP also relaxed the states that are stable or nearly so in a larger supercell, of 96 atoms whose images lie 14.3 Å apart, and corrected them likewise. That changed their energies by +0.03 eV at +2. HSE06 wasn't run in that cell, and its energies at those charges are given the same changes.", "As the Fermi level rises through the gap, the defect's charge goes from +2 to +1, then 0. (+2/+1) is shallow: no deeper state of its electron was found, and a hydrogen-like model with a calculated band mass of 0.051 free-electron masses binds it by roughly 0.011 eV. (+1/0) is shallow: no deeper state of its electron was found, and a hydrogen-like model with a calculated band mass of 0.051 free-electron masses binds it by under 0.01 eV. No negative state was found to be stable in the gap.", "Counting from the valence-band top, the study from r²SCAN+rVV10's energies, in HSE06's gap of 0.27 eV on r²SCAN's structure, has (+2/+1) shallow, about 0.011 eV from the conduction-band bottom by a hydrogen-like model; (+1/0) shallow, under 0.01 eV from the conduction-band bottom by a hydrogen-like model.", "At a charge of +2, it has 6 As at 2.85 to 3.27 Å, 2 Cd at 2.93 Å and 2 Sn at 3.05 Å.", "The defect's own relaxation in HSE06 gained 0.04 eV at +4, 0.01 eV at +3, 0.01 eV at +2, 0.01 eV at +1 and 0.01 eV at 0.", "No run was made at a negative charge, since the search stops where PBEsol shows no level of the defect's own for more electrons, so such a state isn't ruled out.", "Only its likeliest places were calculated, so a lower one may have been missed. With so narrow a gap in r²SCAN the bands are far from parabolic, so the band mass is rough, and so is a shallow level's depth. Only the nearest neighbours are listed, so longer bonds may be left out.", "In r²SCAN+rVV10 the crystal's bands meet or nearly do, so its step to the valence-band top is rough.", "The remaining notes are on the crystal's structure and ground state.", "The ground state's bands, in r²SCAN+rVV10, touch or overlap only slightly, and that functional can close a real gap."]}, "run_times": {"this_property": ["Our DFT code, r²SCAN single point, 2 runs (8 atoms): 5 s (75 k-points) and 12 s (432 k-points) on 4 vCPUs (AMD EPYC).", "Our DFT code, r²SCAN single point with band energies, 2 runs (8 atoms, 200 k-points): 11 s (bands at 112 k-points) and 23 s (bands at 301 k-points) on 16 vCPUs (Intel Xeon).", "Our DFT code, r²SCAN single point with band energies, 3 runs (8 atoms): from 7 s (75 k-points, bands at 4 k-points) to 15 s (200 k-points, bands at 15 k-points) on 4 vCPUs (AMD EPYC), summing to 31 s.", "Our DFT code, HSE06 single point (8 atoms, 75 k-points): 20 s on 16 vCPUs (AMD EPYC).", "Our DFT code, HSE06 single point with band energies, 3 runs (8 atoms, 75 k-points, bands at 3 k-points): 41 to 86 s each on 16 vCPUs, summing to 3.5 min.", "Our DFT code, r²SCAN DFPT permittivity and Born charges with their ground state (8 atoms, 32 k-points): 4.8 min on 4 vCPUs (AMD EPYC).", "Our DFT code, r²SCAN DFPT Γ-point phonons with their ground state (8 atoms, 32 k-points): 13 min on 4 vCPUs (AMD EPYC).", "pydefect, finite-size charge corrections, 27 runs: 2 to 3 s each on 4 vCPUs (AMD EPYC), summing to 61 s.", "Its runs, timed or not, include those on the perfect crystal, and the semilocal search for the defect's structures."]}}